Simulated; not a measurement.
{"formula": "Sc2PdGa", "space_group": "Pmma", "property": "electric field gradients and quadrupole couplings", "method": {"name": "r²SCAN", "program": "our DFT code", "known_error": "In our tests on 74 crystals, 83 quadrupole couplings of various elements lay typically 10% from the measured ones, and within 25% four times in five, though small ones can be far off."}, "notes": ["The gradients are for atoms at rest. Vzz is the tensor's principal value of largest size. A coupling is the size of eQVzz/h, for the isotope's tabulated quadrupole moment Q (Stone, IAEA, INDC(NDS)-0833, 2021). A site's number counts its element's sites in the structure's order.", "The gradient at Pd is what is left of large parts that cancel. In our repeats of gradients over 0.3 × 10²¹ V/m² that passed our other checks, our DFT code's and VASP's sizes differed by over a quarter at 3 of 36 sites of Pd and 12 of 55 of Pt."], "caution": "Some of these results are doubtful; see the notes after them.", "structure": {"cell": {"a": 4.665, "b": 3.271, "c": 9.605}, "sites": [["Sc", "2e", 0.25, 0, 0.1118], ["Sc", "2e", 0.25, 0, 0.6151], ["Pd", "2f", 0.25, 0.5, 0.8421], ["Ga", "2f", 0.25, 0.5, 0.3546]], "relaxed_in": "r²SCAN", "starting_structure": "a calculated one from the Alexandria database"}, "values": {"sites": {"Sc1": {"Vzz_1e21_V_per_m2": -0.98, "asymmetry": 0.47, "isotope": "45Sc", "quadrupole_coupling_size_MHz": 5.2, "highest_NQR_line_MHz": 1.09}, "Sc2": {"Vzz_1e21_V_per_m2": -0.68, "asymmetry": 0.67, "isotope": "45Sc", "quadrupole_coupling_size_MHz": 3.62, "highest_NQR_line_MHz": 0.738}, "Pd": {"Vzz_1e21_V_per_m2": -3.08, "asymmetry": 0.49, "isotope": "105Pd", "quadrupole_coupling_size_MHz": 49.1, "highest_NQR_line_MHz": 14.1}, "Ga": {"Vzz_1e21_V_per_m2": 3.05, "asymmetry": 0.28, "Vzz_axis": "along b", "isotope": "69Ga", "quadrupole_coupling_size_MHz": 12.6, "highest_NQR_line_MHz": 6.4}}}, "ground_state": {"method": "r²SCAN", "program": "our DFT code", "energy_above_hull_meV_per_atom": 1, "magnetic_order": "none"}, "notes_on_the_results": {"notes": ["By Löwdin's projections, Ga's p orbital along the axis of Vzz holds 0.81 electrons, and the two across it 0.96 each on average. These counts move charge from anions to cations, so they compare only between sites with like neighbours, and to about 0.03 electron. In our tests an imbalance of under 0.2 electron followed the gradient poorly.", "At Sc1, Sc2 and Pd, a coarser mesh of k-points may change the gradient by up to a quarter, or by 0.04 × 10²¹ V/m² where it is small."]}, "run_times": {"this_property": ["Our DFT code, r²SCAN single point with electric field gradients, 2 runs (8 atoms): 11 s (1,260 k-points) and 24 s (2,652 k-points) on 16 vCPUs (AMD EPYC).", "Our DFT code, r²SCAN single point (8 atoms, 616 k-points): 18 s on 4 vCPUs (AMD EPYC).", "Together these used 11 vCPU-minutes."]}}